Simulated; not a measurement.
{"formula": "Hf3Sn", "space_group": "Pm-3m", "property": "plasma frequency and Fermi velocity", "method": {"name": "r²SCAN", "program": "The DFT code and BoltzTraP2 26.3.1", "known_error": "In our tests on 28 metals, its plasma frequencies missed the measured ones by 13% in the median and were mostly too high, most of all in the magnets Fe and FeSn, at 1.7 and 2.6 times the measured."}, "notes": ["BoltzTraP2 interpolated the bands from 231 irreducible k-points. The sums over the Fermi surface are at 300 K, without spin–orbit coupling. The plasma frequency is Drude's, unscreened. All electrons are taken to have one mean free path λ, which isn't calculated. Correlations that make electrons heavier are left out."], "structure": {"cell": {"a": 4.416}, "sites": [["Hf", "3c", 0, 0.5, 0.5], ["Sn", "1a", 0, 0, 0]], "relaxed_in": "r²SCAN", "starting_structure": "a calculated one from the Materials Project"}, "values": {"plasma_frequency_eV": 3.61, "rms_fermi_velocity_1e5_m_per_s": 4.2, "resistivity_times_mean_free_path_1e-16_ohm_m2": 16.3}, "ground_state": {"method": "r²SCAN", "program": "dft", "energy_above_hull_meV_per_atom": 23, "magnetic_order": "none"}, "notes_on_the_results": {"notes": ["On their own k-mesh, these sums have 0.61 states per eV and atom at the Fermi level.", "The remaining notes are on the crystal's structure and ground state.", "Another structure of this formula, one from the Materials Project in space group I4/mmm, lies 8 meV per atom below the crystal."]}, "run_times": {"this_property": ["r²SCAN single point with band energies, 5 runs (4 atoms, 500 k-points): from 7 s (bands at 44 k-points) to 18 s (bands at 320 k-points) on 4 vCPUs (AMD EPYC), summing to 65 s.", "BoltzTraP2, band interpolation and Boltzmann transport, 3 runs (4 atoms, 4 bands): from 3 s (44 irreducible k-points) to 5 s (231 irreducible k-points) on 4 vCPUs (AMD EPYC), summing to 11 s.", "Together these used 5.1 vCPU-minutes."]}}